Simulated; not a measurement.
{"material": "amorphous Ba₀.₉Lu₀.₁O₁.₀₅ on 4H-SiC", "family": "amorphous insulators on GaN and silicon carbide", "design": {"channel": "4H-SiC", "host": "Ba", "guest": "Lu", "share": 0.1, "nitrogen": 0}, "what": "one cell of amorphous Ba₀.₉Lu₀.₁O₁.₀₅", "formula": "Ba40Lu4O46", "method": "Quenched from the melt with the learned potential PET-MAD, which also gave the vibrations, and relaxed with its cell in r²SCAN (our DFT code). The gap with vibrations is from one snapshot, so its difference from the gap at rest is noisy. A gap is at Γ. It passes over one filled level for every 20 anions, and up to as many empty ones that are spread over fewer than ten atoms. Our DFT code is version 0.2.0, and VASP is version 6.6.1, in our patched build r10. PET-MAD gives forces in two ways, as the gradient of its energy and by a quicker direct prediction, which needn't agree with it. This cell was quenched with the gradient, and the glasses in the method's own check against measurements with the direct forces. The optical permittivity is from r²SCAN in VASP.", "check_against_measurements": {"summary": "Barriers for holes were compared with 18 photoemission values from three groups, mostly of simple oxides on GaN. A change of insulator within one group's values was 0.63 eV off, against 1.03 eV for predicting no change, but among the metal oxides alone it was hardly better than predicting no change. Barriers for electrons failed the same check (1.6 eV off, no better than no change), and oxynitrides, the interface's own dipole and the other properties are unchecked.", "properties": {"barrier for holes": {"bar": "missed, with an error in a change of 0.63 eV, where 0.5 was allowed and predicting no change gives 1.03", "least_change_taken_as_resolved": "0.65 eV"}}, "failed": {"barrier for electrons": "an error in a change of 1.63 eV, against a bar of 0.50 and 1.60 for predicting no change"}}, "known_limit": "Against 12 measured cases on GaN and SiC, ten of this method's conduction edges were within about 0.8 eV, as often high as low. MgO's was about 3 eV too low, and that of an oxide of Al and Ti 1.5 eV too high. So a change in the barrier for electrons between insulators was no better than predicting none.", "caveats": ["By our own rule, a cell is partly crystallised if its cations' strongest Bragg peak is over half a perfect crystal's. Glassy ones have 0.15 to 0.4 of it, and some lie between.", "The hybrid's gaps of these glasses can miss those of real films by about 2 eV either way. Silica's is 9.9 eV against a measured 8.9 (Afanas'ev and Stesmans, 2000), and MgO's barriers on GaN are 2.3 eV for holes and 0.1 for electrons, against a measured 1.2 and 2.8 (Supardan and colleagues, 2019)."], "quench_ps": 13.8, "partly_crystallised": false, "density_g_cm3": 5.167, "optical_permittivity_zz": 3.43, "gap_ev": {"r2scan": 2.338, "hse06": 3.224, "dielectric_dependent_pbe0": 4.274, "dielectric_dependent_pbe0_with_vibrations": 4.11}, "cations": {"Ba": {"anions_around": 4.625, "median_bond_angstrom": 2.627}, "Lu": {"anions_around": 4.25, "median_bond_angstrom": 2.103}}, "largest_force_left_ev_angstrom": 0.138, "structure_from_learned_potential": {"lattice_angstrom": [[13.024, 0.0, 0.0], [0.0, 13.024, 0.0], [0.0, 0.0, 13.024]], "sites_fractional": [["Ba", 0.6082, 0.6839, 0.2983], ["Ba", 0.9497, 0.8558, 0.7848], ["Ba", 0.1075, 0.0456, 0.9594], ["O", 0.4773, 0.5414, 0.1474], ["O", 0.8179, 0.9454, 0.0738], ["O", 0.8371, 0.2912, 0.7902], ["O", 0.6422, 0.771, 0.1214], ["O", 0.6218, 0.0664, 0.8226], ["Ba", 0.4448, 0.0701, 0.737], ["O", 0.4441, 0.4894, 0.6938], ["Ba", 0.5801, 0.2613, 0.4625], ["O", 0.897, 0.1956, 0.5601], ["O", 0.3228, 0.8214, 0.1389], ["O", 0.1042, 0.4077, 0.6201], ["Ba", 0.0134, 0.2233, 0.7864], ["O", 0.1792, 0.867, 0.4009], ["O", 0.9821, 0.2078, 0.9738], ["O", 0.2266, 0.4473, 0.2038], ["O", 0.0843, 0.9588, 0.1244], ["Ba", 0.8208, 0.1121, 0.9699], ["O", 0.9891, 0.8139, 0.5728], ["O", 0.701, 0.5199, 0.8923], ["Ba", 0.8997, 0.0042, 0.4968], ["Ba", 0.3557, 0.8094, 0.3346], ["Ba", 0.7601, 0.112, 0.6966], ["O", 0.7925, 0.7579, 0.8609], ["O", 0.0252, 0.4783, 0.0083], ["Ba", 0.3229, 0.2561, 0.2132], ["Lu", 0.9413, 0.9022, 0.1622], ["Ba", 0.8415, 0.3955, 0.9575], ["O", 0.4436, 0.6404, 0.4091], ["Ba", 0.4636, 0.717, 0.0543], ["O", 0.7128, 0.2704, 0.0359], ["Ba", 0.1673, 0.4273, 0.3796], ["Lu", 0.342, 0.1391, 0.4548], ["O", 0.5452, 0.0113, 0.0727], ["Ba", 0.4476, 0.6875, 0.7282], ["Lu", 0.7454, 0.6275, 0.7846], ["O", 0.4756, 0.0991, 0.5339], ["Ba", 0.0728, 0.2387, 0.5122], ["O", 0.3591, 0.8673, 0.6609], ["Ba", 0.5482, 0.9147, 0.5293], ["O", 0.6505, 0.3602, 0.6052], ["O", 0.2582, 0.6352, 0.936], ["O", 0.8086, 0.5194, 0.1716], ["Ba", 0.0769, 0.3009, 0.1083], ["Ba", 0.5707, 0.5389, 0.5393], ["O", 0.5501, 0.8635, 0.3506], ["O", 0.2207, 0.1793, 0.0693], ["O", 0.3298, 0.0796, 0.3052], ["Ba", 0.3029, 0.8643, 0.8474], ["Ba", 0.3595, 0.0061, 0.1085], ["O", 0.869, 0.5812, 0.6888], ["Ba", 0.4189, 0.4828, 0.32], ["Ba", 0.7866, 0.7512, 0.5672], ["Ba", 0.134, 0.041, 0.2958], ["O", 0.3104, 0.0619, 0.8962], ["Ba", 0.8069, 0.4799, 0.3587], ["O", 0.1099, 0.8575, 0.8861], ["Ba", 0.6426, 0.8939, 0.9191], ["O", 0.412, 0.2937, 0.0396], ["O", 0.2118, 0.3413, 0.868], ["Ba", 0.1241, 0.515, 0.8579], ["Ba", 0.0049, 0.5561, 0.1795], ["Ba", 0.1855, 0.914, 0.5836], ["O", 0.7335, 0.6306, 0.4348], ["Ba", 0.0314, 0.5858, 0.5874], ["O", 0.4844, 0.7953, 0.88], ["Ba", 0.3264, 0.4803, 0.0396], ["Ba", 0.5753, 0.3835, 0.7867], ["Ba", 0.5602, 0.1764, 0.9779], ["O", 0.9707, 0.744, 0.1572], ["Ba", 0.7944, 0.6906, 0.0508], ["Lu", 0.3104, 0.2282, 0.9293], ["O", 0.0092, 0.548, 0.3963], ["O", 0.6351, 0.6705, 0.674], ["O", 0.3654, 0.2982, 0.4347], ["O", 0.7375, 0.9487, 0.566], ["Ba", 0.8391, 0.3806, 0.6307], ["O", 0.1118, 0.2541, 0.317], ["O", 0.9349, 0.9394, 0.3173], ["O", 0.2081, 0.1024, 0.536], ["Ba", 0.1547, 0.7638, 0.0515], ["Ba", 0.6581, 0.9477, 0.2057], ["Ba", 0.634, 0.4231, 0.1353], ["O", 0.421, 0.2503, 0.8018], ["Ba", 0.0215, 0.7683, 0.3789], ["O", 0.6083, 0.4147, 0.3394], ["O", 0.9211, 0.0476, 0.7958], ["Ba", 0.3075, 0.3598, 0.6784]]}, "structure_after_r2scan": {"lattice_angstrom": [[13.735, 0.003, -0.121], [0.003, 13.379, -0.681], [-0.121, -0.681, 12.153]], "sites_fractional": [["Ba", 0.6039, 0.6818, 0.2938], ["Ba", 0.9613, 0.8668, 0.7938], ["Ba", 0.152, 0.0574, 0.9741], ["O", 0.4696, 0.5679, 0.1819], ["O", 0.8231, 0.9434, 0.0754], ["O", 0.8303, 0.2591, 0.7985], ["O", 0.6594, 0.7689, 0.1083], ["O", 0.616, 0.0545, 0.8272], ["Ba", 0.4499, 0.0876, 0.7273], ["O", 0.4787, 0.4978, 0.6724], ["Ba", 0.5621, 0.2549, 0.4448], ["O", 0.9304, 0.184, 0.5561], ["O", 0.325, 0.8038, 0.0966], ["O", 0.0864, 0.4346, 0.6229], ["Ba", 0.98, 0.1651, 0.7701], ["O", 0.1929, 0.8369, 0.4021], ["O", 0.9842, 0.1355, 0.97], ["O", 0.246, 0.5388, 0.2624], ["O", 0.0931, 0.9489, 0.1157], ["Ba", 0.8054, 0.1024, 0.9718], ["O", 0.9653, 0.7994, 0.585], ["O", 0.7058, 0.5259, 0.8863], ["Ba", 0.889, 0.0038, 0.5045], ["Ba", 0.3315, 0.7352, 0.304], ["Ba", 0.716, 0.1113, 0.6801], ["O", 0.8448, 0.7284, 0.8423], ["O", 0.9904, 0.4265, 0.0302], ["Ba", 0.2906, 0.2735, 0.2286], ["Lu", 0.9536, 0.9016, 0.1519], ["Ba", 0.8104, 0.3921, 0.9764], ["O", 0.4723, 0.662, 0.4539], ["Ba", 0.4918, 0.7128, 0.0481], ["O", 0.6998, 0.2607, 0.0483], ["Ba", 0.1498, 0.4712, 0.4158], ["Lu", 0.3365, 0.1452, 0.4602], ["O", 0.5739, 0.9991, 0.0847], ["Ba", 0.4646, 0.6992, 0.6792], ["Lu", 0.7492, 0.622, 0.7731], ["O", 0.4711, 0.0961, 0.5128], ["Ba", 0.0904, 0.2496, 0.5111], ["O", 0.3795, 0.8941, 0.662], ["Ba", 0.5203, 0.9095, 0.495], ["O", 0.658, 0.3105, 0.6053], ["O", 0.1601, 0.5899, 0.9952], ["O", 0.7596, 0.5246, 0.1636], ["Ba", 0.0327, 0.2733, 0.121], ["Ba", 0.6286, 0.5307, 0.5398], ["O", 0.4972, 0.8539, 0.2946], ["O", 0.2017, 0.2426, 0.0454], ["O", 0.3136, 0.0988, 0.2939], ["Ba", 0.3487, 0.9017, 0.8712], ["Ba", 0.4135, 0.9658, 0.1736], ["O", 0.8149, 0.5378, 0.6397], ["Ba", 0.4169, 0.4977, 0.3679], ["Ba", 0.769, 0.7892, 0.5724], ["Ba", 0.1511, 0.9971, 0.3164], ["O", 0.3445, 0.0965, 0.9081], ["Ba", 0.8229, 0.5044, 0.3431], ["O", 0.1557, 0.8874, 0.8283], ["Ba", 0.651, 0.881, 0.9091], ["O", 0.4156, 0.3178, 0.0713], ["O", 0.2606, 0.3871, 0.87], ["Ba", 0.0965, 0.452, 0.8604], ["Ba", 0.0555, 0.5674, 0.1574], ["Ba", 0.2064, 0.9152, 0.6082], ["O", 0.7401, 0.6524, 0.4251], ["Ba", 0.9803, 0.6002, 0.6104], ["O", 0.4915, 0.7902, 0.875], ["Ba", 0.3143, 0.5041, 0.0657], ["Ba", 0.5832, 0.3872, 0.7868], ["Ba", 0.5475, 0.1594, 0.002], ["O", 0.9777, 0.7461, 0.1456], ["Ba", 0.8065, 0.6721, 0.0537], ["Lu", 0.3267, 0.261, 0.9354], ["O", 0.0, 0.5695, 0.3954], ["O", 0.6473, 0.7022, 0.6859], ["O", 0.3573, 0.3004, 0.4596], ["O", 0.7053, 0.9576, 0.5039], ["Ba", 0.8369, 0.344, 0.628], ["O", 0.1153, 0.3021, 0.3185], ["O", 0.9621, 0.9398, 0.3214], ["O", 0.2096, 0.0966, 0.5327], ["Ba", 0.1578, 0.7775, 0.0103], ["Ba", 0.6859, 0.9328, 0.2183], ["Ba", 0.5972, 0.4178, 0.1472], ["O", 0.4343, 0.27, 0.7963], ["Ba", 0.0195, 0.7634, 0.3826], ["O", 0.5895, 0.419, 0.3555], ["O", 0.8703, 0.0178, 0.7366], ["Ba", 0.335, 0.3859, 0.6776]]}, "run_times": ["r²SCAN and HSE06 on the channel's crystal in our DFT code (8 atoms): 8 s on 16 vCPUs (Intel Xeon).", "melt and quench of the insulator on the channel with PET-MAD, 10 runs (264 atoms): 1,181 to 5,324 s each on 16 vCPUs (AMD EPYC).", "r²SCAN relaxation of the stack in our DFT code, 10 runs (360 atoms): 387 to 1,243 s each on 16 vCPUs (AMD EPYC, Intel Xeon).", "melt, quench and vibrations of the glass with PET-MAD, on its energy's gradient, 6 runs (90 atoms): 2,206 to 3,246 s each on 4 vCPUs (AMD EPYC).", "r²SCAN relaxation of the glass in our DFT code, 6 runs (90 atoms): 329 to 1,284 s each on 16 vCPUs (AMD EPYC, Intel Xeon).", "levels of the glass in our DFT code, once with HSE06 and twice with dielectric-dependent PBE0, 6 runs (90 atoms): 403 to 1,013 s each on 16 vCPUs (AMD EPYC, Intel Xeon)."]}